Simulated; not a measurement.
{"formula": "Sr5Nb4O15", "space_group": "P-3c1", "property": "the electronic and static permittivities, Born charges and optical vibrations at Γ", "method": {"name": "the dielectric response, starting from the crystal as relaxed in LDA", "program": "our DFT code", "run_in": "LDA", "as_run": ["Our DFT code calculated the response to a field and the vibrations at Γ by perturbation theory in LDA, for the relaxed crystal."], "by_quantity": ["birefringence: LDA, of the electrons alone, at long wavelengths; in size", "refractive index: LDA, of the electrons alone, at long wavelengths"], "in_general": "Perturbation theory gives the electronic permittivity and, except in most magnets, the Born charges. Where it can't take the ground state's functional, another stands in. Harmonic vibrations give the ions' part. Against measurements, r²SCAN's electronic permittivity was typically 5% off (HSE06's 2%), at worst 31% high or 66% low, and the top frequency 3%. Across 120 crystals, r²SCAN's static permittivity was typically 4% off below 20, and 21% above. Our DFT code gives the electrons' response and force constants. A repeat uses VASP. Our own scripts take slopes where runs give only forces or Berry phases, impose symmetry and sum rules, find the modes, and apply Gonze and Lee's formulas."}, "notes": ["Our DFT code calculated the response to a field and the vibrations at Γ by perturbation theory in LDA, for the relaxed crystal."], "structure": {"cell": {"a": 5.593, "c": 22.525}, "sites": [["Sr", "2a", 0, 0, 0.25], ["Sr", "4d", "1/3", "2/3", 0.0295], ["Sr", "4d", "1/3", "2/3", 0.3595], ["Nb", "4c", 0, 0, 0.0903], ["Nb", "4d", "1/3", "2/3", 0.1971], ["O", "6f", 0.4528, 0, 0.25], ["O", "12g", 0.1006, 0.3357, 0.445], ["O", "12g", 0.1148, 0.3293, 0.6535]], "relaxed_in": "LDA", "starting_structure": "a measured one from the Crystallography Open Database"}, "values": {"electronic_permittivity": 4.98, "static_permittivity": 48.0, "refractive_index": 2.231, "birefringence": 0.148, "lowest_optical_vibration_at_Γ_in_cm⁻¹": 44, "highest_vibration_at_Γ_without_the_longitudinal_shift_in_cm⁻¹": 856, "highest_vibration_at_Γ_with_the_longitudinal_shift_in_cm⁻¹": 856}, "notes_on_the_results": {"notes": ["Electronic permittivity ε∞, with the ions held: 5.19 in the plane of a and b and 4.54 along c, with a mean of 4.98. Well below the gap and above the vibrations, the mean gives a refractive index of 2.231, and the birefringence is 0.148, with the lower index for a field along c.", "Born charges in e, as means over directions, with their range over an element's sites: Sr +2.39 to +2.98, Nb +5.96 to +7.33, O −2.97 to −2.40.", "Static permittivity, with the ions free and the cell held: 61.8 in the plane of a and b and 20.5 along c, with a mean of 48.0. Of the 43.1 that the ions add to the mean, 10.8 comes from the vibration at 70 cm⁻¹ (kinetic energy 55% O, 33% Sr and 12% Nb), 6.89 from that at 144 cm⁻¹ (60% Sr and 39% O) and 5.57 from that at 232 cm⁻¹ (49% Nb and 44% O). The lowest vibration that adds 0.1 or more is at 51 cm⁻¹ (42% O, 38% Sr and 21% Nb), and adds 4.60. The polar vibrations' mean frequency, weighted by what each adds and taken over inverse squares, is 91 cm⁻¹.", "Optical vibrations at Γ, without the longitudinal shift, run from 44 to 856 cm⁻¹, and number 141. The lowest one's kinetic energy is 35% Nb, 33% Sr and 32% O, and the highest one's 100% O. With the field that a long polar wave brings, the highest frequency in any direction is 856 cm⁻¹."]}, "run_times": {"this_calculation": ["Our DFT code, LDA DFPT Γ-point phonons, permittivity and Born charges with their ground state (48 atoms, 16 k-points, further k-points of its own for the field's response): 99 s on 16 vCPUs (AMD EPYC).", "Our DFT code, LDA DFPT Γ-point phonons with their ground state (48 atoms, 98 k-points): 7.2 min on 16 vCPUs (Intel Xeon).", "Together these used 2.4 vCPU-hours."]}}